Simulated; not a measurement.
{"material": "amorphous Y₅₇Si₂₉Al₁₄ oxide", "family": "amorphous high-κ oxides", "design": {"base": "Y", "second": "Si", "second_percent": 29, "third": "Al", "third_percent": 14, "fourth": null, "fourth_percent": 0, "nitrogen": 0}, "nominal_atomic_percent": {"Al": 5.29, "O": 62.19, "Si": 10.96, "Y": 21.55}, "method": "One cell of this glass, which learned potentials quenched from the melt and DFT then relaxed. One cell's values scatter about the glass's. Springs kept the hot anions from pairing. So fast a quench leaves more disorder than a real glass has, and the composition may really crystallise or unmix. VASP then calculated the cells in r²SCAN+rVV10 at one k-point, without spin. A cell counts as relaxed if no force is over 0.15 eV/Å. A learned potential proposes how the ions follow a strain or a field, and directions in which it slides are pinned. That can leave one cell's modulus a fifth too high. The moduli are Voigt's averages, an upper bound. Neighbours are counted within 1.32 times the cation's usual distance to its three nearest anions, and their means are over the cations. The mean bond length averages each kind of bond's median. The formation energy is from the elements' crystals and molecules, whose runs had their own cutoff and k-meshes, with no correction. The electrons' responses are plain r²SCAN's. The spectrum is of independent electrons on a finer mesh, with the empty bands raised by HSE06's shift. Tauc's line is fitted where α is 30,000 to 200,000 per cm, and no gap is given where it ends well below the cells' lowest transitions. The index is at 633 nm, from ε∞ in a finite field, with that spectrum's dispersion.", "check_against_measurements": {"summary": "Against measurements on dense films and bulk glasses of oxides and oxynitrides, this method's mean error, and its root-mean-square error in a change, were: density 1% low and 5% (45 cases); Young's modulus 18% low and 21% (29 cases); index 1% high and 3% (34 cases); dielectric constant κ 3% low and 37% (76 cases); Tauc gap 13% low and 23% (31 cases, and 1 with no value). Over amorphous materials of all sorts, they were 1% high and 2% for 50 bond lengths, and 1% high and 13% for 53 coordination numbers. No formation energy or thermal conductivity was compared.", "properties": {"density": {"bar": "met", "least_change_taken_as_resolved": "12%"}, "Young's modulus": {"bar": "missed, with an error in a change of 21% (23% among films), against a bar of 11% and 64% for predicting no change", "least_change_taken_as_resolved": "26%"}, "refractive index": {"bar": "missed, with an error in a change of 4.1% among films, against a bar of 3.5% and 19% for predicting no change", "least_change_taken_as_resolved": "7%"}, "dielectric constant κ": {"bar": "missed, with an error in a change of 37% (45% among films), against a bar of 15% and 90% for predicting no change", "least_change_taken_as_resolved": "57%"}, "Tauc gap": {"bar": "missed, with an error in a change of 23%, against a bar of 9% and 39% for predicting no change", "least_change_taken_as_resolved": "26%"}, "mean bond length": {"bar": "missed, with an error in a change of 2.7% among films, against a bar of 2% and 22% for predicting no change", "least_change_taken_as_resolved": "4%"}, "mean coordination number": {"bar": "missed, with an error in a change of 13% (15% among films), against a bar of 10% and 69% for predicting no change", "least_change_taken_as_resolved": "17%"}}}, "atoms_in_the_cell": {"Al": 5, "O": 64, "Si": 11, "Y": 23}, "density_g_per_cm3": 4.34, "youngs_modulus_gpa": 99.607, "mean_coordination": 5.59, "mean_bond_length_angstrom": 2.122, "formation_energy_ev_per_atom": -3.541, "bulk_modulus_gpa": 83.88, "shear_modulus_gpa": 38.249, "failures": [], "structure_from_the_learned_potential": {"cubic_cell_side_angstrom": 11.177, "positions_angstrom": {"Al": [[5.378, 2.219, 3.803], [10.103, 7.075, 7.43], [8.358, 2.254, 3.696], [0.766, 8.055, 9.188], [1.694, 4.548, 6.488]], "O": [[10.209, 2.787, 7.394], [7.751, 1.71, 7.578], [6.068, 1.143, 4.985], [7.198, 9.504, 3.418], [6.306, 3.319, 9.179], [0.75, 0.667, 9.527], [4.954, 9.406, 9.722], [1.558, 2.952, 5.709], [9.677, 10.041, 3.734], [10.127, 7.557, 1.718], [7.226, 7.701, 11.055], [3.168, 5.244, 7.339], [7.158, 8.531, 5.928], [0.203, 8.863, 7.725], [3.049, 10.89, 8.598], [8.732, 10.004, 1.305], [5.162, 9.866, 7.17], [9.121, 5.494, 7.296], [5.992, 4.376, 6.566], [2.057, 10.007, 1.537], [11.105, 9.039, 10.491], [4.791, 3.114, 0.294], [1.398, 3.779, 8.218], [2.462, 1.425, 4.091], [1.538, 11.084, 5.986], [4.611, 1.536, 2.365], [5.889, 5.362, 10.686], [9.496, 3.396, 3.079], [3.345, 0.943, 0.203], [8.019, 0.827, 2.851], [3.674, 2.825, 8.375], [3.739, 1.032, 6.32], [7.788, 5.387, 1.979], [3.463, 7.39, 4.624], [5.472, 0.73, 8.728], [3.681, 10.317, 4.313], [2.392, 8.171, 9.709], [8.068, 5.506, 4.622], [11.071, 6.558, 9.008], [5.181, 8.712, 1.699], [11.17, 5.266, 1.024], [10.93, 2.985, 10.711], [5.704, 6.839, 8.28], [7.395, 3.05, 0.243], [8.977, 2.205, 5.312], [2.171, 3.387, 2.659], [9.485, 0.886, 10.223], [4.186, 3.297, 4.554], [6.84, 3.287, 3.514], [8.911, 5.142, 10.193], [9.807, 0.155, 6.942], [10.102, 7.794, 5.762], [8.944, 8.017, 8.517], [2.383, 4.93, 4.774], [1.518, 6.776, 2.37], [0.249, 0.719, 0.929], [0.923, 8.971, 3.876], [2.96, 5.016, 10.021], [3.8, 6.556, 0.941], [5.75, 5.724, 3.475], [6.023, 0.663, 0.291], [7.696, 10.245, 9.492], [0.353, 5.639, 6.407], [10.694, 5.906, 3.711]], "Si": [[6.107, 3.777, 10.736], [11.106, 6.358, 2.217], [8.371, 10.453, 2.82], [2.519, 3.221, 4.304], [2.94, 4.219, 8.632], [7.168, 4.925, 3.41], [9.174, 1.668, 6.839], [4.769, 1.53, 0.738], [2.898, 0.265, 5.181], [4.626, 10.558, 8.542], [10.956, 1.367, 10.668]], "Y": [[2.167, 1.098, 2.009], [1.937, 1.459, 7.671], [6.587, 9.711, 0.33], [9.281, 3.918, 0.951], [9.825, 10.206, 8.957], [10.978, 9.867, 5.623], [9.274, 7.213, 10.679], [5.951, 6.65, 1.369], [5.513, 2.262, 7.059], [4.52, 5.572, 5.376], [8.418, 7.777, 4.453], [4.201, 6.995, 9.864], [5.778, 10.141, 5.08], [11.036, 9.578, 1.871], [6.827, 8.66, 8.11], [7.357, 1.298, 9.756], [3.248, 8.502, 2.723], [2.199, 10.292, 10.492], [2.347, 5.021, 1.07], [1.265, 6.974, 4.752], [9.884, 4.442, 5.285], [10.515, 4.395, 8.87], [7.086, 5.194, 8.23]]}}, "structure_relaxed_by_dft": {"cubic_cell_side_angstrom": 11.035, "positions_angstrom": {"Al": [[5.28, 2.103, 3.791], [10.171, 6.844, 7.335], [8.255, 2.058, 3.77], [0.727, 7.848, 9.303], [1.904, 4.976, 6.454]], "O": [[10.611, 2.199, 7.476], [7.99, 2.277, 7.647], [5.801, 0.948, 4.98], [6.735, 9.213, 2.885], [6.095, 3.375, 8.996], [0.723, 0.384, 9.712], [5.064, 9.28, 9.26], [1.271, 3.651, 5.418], [9.146, 9.744, 3.815], [9.619, 7.397, 2.1], [7.19, 7.573, 0.044], [3.477, 5.246, 7.358], [6.61, 7.982, 5.53], [11.026, 8.667, 7.878], [3.121, 10.793, 8.498], [8.628, 9.992, 1.23], [4.861, 9.536, 6.755], [9.533, 5.046, 7.05], [6.137, 4.426, 6.334], [1.941, 9.815, 1.38], [10.682, 8.569, 10.587], [4.607, 3.195, 0.296], [1.506, 3.962, 7.993], [1.997, 1.8, 4.168], [1.214, 0.057, 6.032], [4.56, 1.486, 2.317], [5.853, 5.376, 10.602], [9.424, 3.113, 3.03], [3.066, 1.107, 0.294], [7.657, 0.734, 2.882], [3.609, 2.724, 8.455], [3.392, 1.245, 6.319], [7.649, 5.057, 1.892], [3.778, 7.863, 4.269], [5.67, 0.608, 8.095], [3.189, 10.636, 4.07], [2.391, 8.008, 9.74], [8.288, 5.272, 4.483], [10.976, 6.29, 9.072], [4.607, 8.722, 0.742], [10.658, 5.25, 1.013], [0.288, 2.939, 10.726], [5.732, 6.716, 7.977], [7.13, 2.894, 0.221], [9.093, 1.963, 5.308], [2.22, 3.716, 2.651], [9.4, 1.258, 10.324], [4.125, 3.174, 4.576], [6.78, 3.148, 3.63], [8.758, 4.692, 9.955], [9.311, 10.972, 7.064], [9.641, 7.734, 5.819], [8.575, 7.217, 8.35], [2.832, 5.289, 4.832], [1.262, 6.911, 2.039], [0.101, 0.749, 1.285], [0.706, 8.999, 3.86], [3.033, 5.042, 9.92], [3.771, 6.286, 1.19], [5.939, 5.792, 3.599], [5.611, 0.617, 11.013], [7.725, 10.1, 9.347], [0.833, 6.363, 6.486], [10.904, 5.751, 3.774]], "Si": [[5.945, 3.778, 10.563], [10.785, 6.278, 2.259], [8.031, 10.226, 2.723], [2.535, 3.564, 4.255], [3.036, 4.206, 8.563], [7.186, 4.748, 3.434], [9.227, 1.564, 6.893], [4.56, 1.612, 0.691], [2.493, 0.585, 5.166], [4.632, 10.409, 8.081], [10.979, 1.341, 10.806]], "Y": [[2.135, 0.847, 2.241], [1.783, 1.435, 7.869], [6.586, 9.595, 0.162], [9.113, 3.521, 0.901], [9.862, 10.147, 9.161], [10.568, 9.716, 5.636], [9.138, 6.781, 10.588], [5.92, 6.526, 1.455], [5.294, 2.405, 6.814], [4.966, 6.131, 5.661], [8.275, 7.52, 4.228], [4.339, 6.936, 9.708], [5.202, 9.721, 4.665], [10.79, 9.38, 1.804], [6.879, 8.51, 7.708], [7.252, 1.354, 9.516], [3.109, 8.177, 2.204], [3.062, 10.006, 10.514], [2.137, 4.917, 0.912], [1.521, 7.141, 4.585], [10.124, 4.113, 5.032], [10.497, 4.066, 8.807], [7.357, 5.063, 8.0]]}}, "run_times": ["melt and quench on the learned potential PET-MAD-S 1.6 (with VASP's single points, to correct its pressure), 6 runs (98 to 103 atoms): 4,275 to 8,109 s each on 4 vCPUs (AMD EPYC, Intel Xeon).", "r²SCAN+rVV10 relaxation in VASP, 6 runs (98 to 103 atoms): 344 to 2,170 s each on 16 vCPUs (AMD EPYC).", "r²SCAN response to a field in VASP, 4 runs (98 to 103 atoms): 2,035 to 2,442 s each on 16 vCPUs (AMD EPYC, Intel Xeon).", "r²SCAN+rVV10 force constants in VASP, 4 runs (98 to 103 atoms): 468 to 758 s each on 16 vCPUs (AMD EPYC, Intel Xeon).", "r²SCAN+rVV10 elastic constants in VASP, 6 runs (98 to 103 atoms): 618 to 1,063 s each on 16 vCPUs (AMD EPYC).", "HSE06 levels in VASP, 4 runs (98 to 103 atoms): 180 to 297 s each on 16 vCPUs (AMD EPYC).", "r²SCAN optical spectrum in VASP, 4 runs (98 to 103 atoms): 568 to 1,059 s each on 16 vCPUs (AMD EPYC, Intel Xeon)."]}